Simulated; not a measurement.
{"formula": "WFe2B", "space_group": "Cmcm", "property": "altermagnetism and spin splitting", "method": {"name": "r²SCAN", "program": "dft", "known_error": "Its classing of a given order agreed with a second analysis for all 137 antiferromagnets in our tests, so it is as sure as the calculated order and structure."}, "notes": ["The values leave out spin–orbit coupling.", "The remaining notes are on the crystal's structure and ground state.", "r²SCAN puts the magnetic metals Cr, Fe and Co too low in energy beside many of their compounds, so one that has been made can seem unstable, most of all where that element is among its competing phases.", "r²SCAN can give a metal moments that are too large, or that the real one lacks, and can choose the wrong order."], "structure": {"cell": {"a": 3.014, "b": 8.503, "c": 6.641}, "sites": [["W", "4c", 0, 0.0573, 0.25], ["Fe", "8f", 0, 0.3533, 0.053], ["B", "4c", 0, 0.7691, 0.25]], "relaxed_in": "r²SCAN", "starting_structure": "a calculated one from the Alexandria database"}, "values": {"is_altermagnet": false, "largest_spin_moment_within_a_sphere_μB": 2.03, "best_other_order_less_best_altermagnet_meV_per_magnetic_atom": -30}, "ground_state": {"method": "r²SCAN", "program": "dft", "energy_above_hull_meV_per_atom": 61, "magnetic_order": "antiferromagnetic"}, "notes_on_the_results": {"notes": ["In the calculated order, spins are parallel out to 2.42 Å, and opposed in all of the Fe–Fe pairs at 2.59 Å and in none at 2.62 Å. The real crystal's pattern can be another.", "It isn't an altermagnet, since a translation takes one spin's atoms to the other's, which makes the two spins' bands the same at every k-point. Of the orders that were searched, the best altermagnet lies 30 meV per Fe higher. That compares the best order of each sort on the structure and k-points of the search's rougher runs, and so leaves out what each gains by relaxing."]}}